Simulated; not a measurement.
{"series": "Wurtzites with 3 Hf on cation sites and 1 cation vacancy, in a cell of 48 formula units, stress-free", "what_changes": "the host", "about": "These values are gathered from the members' own records, and the series may have further members that aren't given here. A pair of members is compared in the methods that have both. The methods disagree on it if two put it in opposite orders, each by more than any stated margin, and it's otherwise too close to tell if one is within that margin. Signs are counted likewise. A percentage is null where the mean size is within the margin. Agreement between methods doesn't show that they're right.", "quantities": [{"quantity": "the rock salt phase's energy over the wurtzite phase's, in meV per formula unit", "methods_and_checks": ["DFT, from structures that the learned potential PET-MAD proposed. Each semilocal functional has its own relaxations, and any other method is a single point on those of r²SCAN+rVV10. Rock salt's cations are always quasi-random. The nearest checks against measurements follow, for r²SCAN+rVV10. The dopant's share past which rock salt is lower than wurtzite, against where it first appears in films: 33% off on 4 values (mark 25%). This missed our marks. It's 49% against 35 to 40% in AlScN, 37% against 58% in ZnMgO, and 19% against 30% in AlCrN."], "members": [{"member": "AlN", "r²SCAN+rVV10": 239.8, "r²SCAN": 282.4, "PBEsol": 151.2, "LDA": 136.5, "HSE06": 233.6}, {"member": "GaN", "r²SCAN+rVV10": 718.0, "r²SCAN": 773.8, "PBEsol": 687.7, "LDA": 700.6, "HSE06": 780.3}, {"member": "Al0.75Sc0.25N", "r²SCAN+rVV10": 110.3, "r²SCAN": 154.7, "PBEsol": 34.8, "LDA": 14.4, "HSE06": 118.7}, {"member": "Al0.67Sc0.33N", "r²SCAN+rVV10": 51.9, "r²SCAN": 97.1, "PBEsol": -13.1, "LDA": -35.5, "HSE06": 64.6}], "agreement": {"margin": 2.0, "all methods": {"on_each_member's_sign": {"agree": 3, "disagree": 1}, "on_each_pair's_order": {"agree": 6, "disagree": 0}}, "r²SCAN against r²SCAN+rVV10": {"on_each_member's_sign": {"agree": 4, "disagree": 0}, "on_each_pair's_order": {"agree": 6, "disagree": 0}, "mean_difference": 47.0, "mean_absolute_difference_as_percent_of_the_mean_size": 16.8, "mean_absolute_difference_in_changes_between_members_as_percent_of_their_mean_size": 1.9}, "PBEsol against r²SCAN+rVV10": {"on_each_member's_sign": {"agree": 3, "disagree": 1}, "on_each_pair's_order": {"agree": 6, "disagree": 0}, "mean_difference": -64.8, "mean_absolute_difference_as_percent_of_the_mean_size": 23.2, "mean_absolute_difference_in_changes_between_members_as_percent_of_their_mean_size": 8.7}, "LDA against r²SCAN+rVV10": {"on_each_member's_sign": {"agree": 3, "disagree": 1}, "on_each_pair's_order": {"agree": 6, "disagree": 0}, "mean_difference": -76.0, "mean_absolute_difference_as_percent_of_the_mean_size": 27.1, "mean_absolute_difference_in_changes_between_members_as_percent_of_their_mean_size": 12.5}, "HSE06 against r²SCAN+rVV10": {"on_each_member's_sign": {"agree": 4, "disagree": 0}, "on_each_pair's_order": {"agree": 6, "disagree": 0}, "mean_difference": 19.3, "mean_absolute_difference_as_percent_of_the_mean_size": 8.0, "mean_absolute_difference_in_changes_between_members_as_percent_of_their_mean_size": 9.9}}}, {"quantity": "the wurtzite phase's gap, in eV", "methods_and_checks": ["DFT, from structures that the learned potential PET-MAD proposed. Each semilocal functional has its own relaxations, and any other method is a single point on those of r²SCAN+rVV10. The gap counts a defect's level. The nearest checks against measurements follow. The HSE06 gap, against AlScN, AlBN, AlYN and ZnMgO films: 12% off on 13 values (mark 10%); the changes are 39% off; 7 of 8 go the right way. This missed our marks."], "members": [{"member": "AlN", "r²SCAN+rVV10": 3.18, "r²SCAN": 3.18, "PBEsol": 2.54, "LDA": 2.69, "HSE06": 3.91}, {"member": "GaN", "r²SCAN+rVV10": 1.35, "r²SCAN": 1.34, "PBEsol": 0.9, "LDA": 1.1, "HSE06": 2.24}, {"member": "Al0.75Sc0.25N", "r²SCAN+rVV10": 2.86, "r²SCAN": 2.88, "PBEsol": 2.48, "LDA": 2.46, "HSE06": 3.69}, {"member": "Al0.67Sc0.33N", "r²SCAN+rVV10": 2.9, "r²SCAN": 2.92, "PBEsol": 2.53, "LDA": 2.51, "HSE06": 3.68}], "agreement": {"margin": 0.03, "all methods": {"on_each_member's_sign": {"agree": 4, "disagree": 0}, "on_each_pair's_order": {"agree": 4, "disagree": 0, "too_close_to_tell": 2}}, "r²SCAN against r²SCAN+rVV10": {"on_each_member's_sign": {"agree": 4, "disagree": 0}, "on_each_pair's_order": {"agree": 6, "disagree": 0}, "mean_difference": 0.0075, "mean_absolute_difference_as_percent_of_the_mean_size": 0.5, "mean_absolute_difference_in_changes_between_members_as_percent_of_their_mean_size": 2.0}, "PBEsol against r²SCAN+rVV10": {"on_each_member's_sign": {"agree": 4, "disagree": 0}, "on_each_pair's_order": {"agree": 5, "disagree": 0, "too_close_to_tell": 1}, "mean_difference": -0.46, "mean_absolute_difference_as_percent_of_the_mean_size": 17.9, "mean_absolute_difference_in_changes_between_members_as_percent_of_their_mean_size": 15.9}, "LDA against r²SCAN+rVV10": {"on_each_member's_sign": {"agree": 4, "disagree": 0}, "on_each_pair's_order": {"agree": 6, "disagree": 0}, "mean_difference": -0.383, "mean_absolute_difference_as_percent_of_the_mean_size": 14.9, "mean_absolute_difference_in_changes_between_members_as_percent_of_their_mean_size": 13.2}, "HSE06 against r²SCAN+rVV10": {"on_each_member's_sign": {"agree": 4, "disagree": 0}, "on_each_pair's_order": {"agree": 5, "disagree": 0, "too_close_to_tell": 1}, "mean_difference": 0.808, "mean_absolute_difference_as_percent_of_the_mean_size": 31.4, "mean_absolute_difference_in_changes_between_members_as_percent_of_their_mean_size": 9.6}}}, {"quantity": "the barrier to uniform reversal by the layered hexagonal structure, in meV per formula unit", "methods_and_checks": ["DFT, from structures that the learned potential PET-MAD proposed. Each semilocal functional has its own relaxations, and any other method is a single point on those of r²SCAN+rVV10. A barrier is its top over the starting state, so it leaves out the larger climb from any lower structure on the way. Barriers have no measured values. The nearest checks against measurements follow, for r²SCAN+rVV10. The steepest slope of a uniform reversal's energy against its polarisation, in stress-free cells, against alloy films' coercive fields: 4.0 times as large on 9 values (mark 50%). This missed our marks. In clamped AlScN it's 6 times. Films switch by nuclei and moving walls. That slope's relative changes, against those of coercive fields: the changes are 39% off; 12 of 14 go the right way. This met our marks."], "members": [{"member": "AlN", "r²SCAN+rVV10": 177.8, "r²SCAN": 187.3, "PBEsol": 145.6, "LDA": 143.5, "HSE06": 175.7}, {"member": "GaN", "r²SCAN+rVV10": 381.3, "r²SCAN": 387.3, "PBEsol": 361.9, "LDA": 375.8, "HSE06": 382.2}, {"member": "Al0.75Sc0.25N", "r²SCAN+rVV10": 84.8, "r²SCAN": 93.2, "PBEsol": 55.4, "LDA": 50.8, "HSE06": 82.8}, {"member": "Al0.67Sc0.33N", "r²SCAN+rVV10": 56.3, "r²SCAN": 64.7, "PBEsol": 31.0, "LDA": 25.4, "HSE06": 55.8}], "agreement": {"margin": 2.0, "all methods": {"on_each_member's_sign": {"agree": 4, "disagree": 0}, "on_each_pair's_order": {"agree": 6, "disagree": 0}}, "r²SCAN against r²SCAN+rVV10": {"on_each_member's_sign": {"agree": 4, "disagree": 0}, "on_each_pair's_order": {"agree": 6, "disagree": 0}, "mean_difference": 8.08, "mean_absolute_difference_as_percent_of_the_mean_size": 4.6, "mean_absolute_difference_in_changes_between_members_as_percent_of_their_mean_size": 1.0}, "PBEsol against r²SCAN+rVV10": {"on_each_member's_sign": {"agree": 4, "disagree": 0}, "on_each_pair's_order": {"agree": 6, "disagree": 0}, "mean_difference": -26.6, "mean_absolute_difference_as_percent_of_the_mean_size": 15.2, "mean_absolute_difference_in_changes_between_members_as_percent_of_their_mean_size": 4.0}, "LDA against r²SCAN+rVV10": {"on_each_member's_sign": {"agree": 4, "disagree": 0}, "on_each_pair's_order": {"agree": 6, "disagree": 0}, "mean_difference": -26.2, "mean_absolute_difference_as_percent_of_the_mean_size": 15.0, "mean_absolute_difference_in_changes_between_members_as_percent_of_their_mean_size": 8.4}, "HSE06 against r²SCAN+rVV10": {"on_each_member's_sign": {"agree": 4, "disagree": 0}, "on_each_pair's_order": {"agree": 6, "disagree": 0}, "mean_difference": -0.925, "mean_absolute_difference_as_percent_of_the_mean_size": 0.8, "mean_absolute_difference_in_changes_between_members_as_percent_of_their_mean_size": 1.0}}}, {"quantity": "the barrier on the lowest free path found, in meV per formula unit", "methods_and_checks": ["DFT, from structures that the learned potential PET-MAD proposed. Each semilocal functional has its own relaxations, and any other method is a single point on those of r²SCAN+rVV10. A barrier is its top over the starting state, so it leaves out the larger climb from any lower structure on the way. On a free path the rows of atoms needn't reverse in step, so its barrier depends on the cell's size. The main method is r²SCAN+rVV10. The other methods have only the saddle that is highest in the main one. Barriers have no measured values. The nearest checks against measurements follow, for r²SCAN+rVV10. The steepest slope of a uniform reversal's energy against its polarisation, in stress-free cells, against alloy films' coercive fields: 4.0 times as large on 9 values (mark 50%). This missed our marks. In clamped AlScN it's 6 times. Films switch by nuclei and moving walls. That slope's relative changes, against those of coercive fields: the changes are 39% off; 12 of 14 go the right way. This met our marks."], "members": [{"member": "AlN", "r²SCAN+rVV10": 80.1, "r²SCAN": 76.8, "PBEsol": 77.9, "LDA": 81.0, "HSE06": 77.0}, {"member": "GaN", "r²SCAN+rVV10": 105.5, "r²SCAN": 100.1, "PBEsol": 98.5, "LDA": 105.2, "HSE06": 97.0}, {"member": "Al0.75Sc0.25N", "r²SCAN+rVV10": 52.9, "r²SCAN": 52.9, "PBEsol": 46.3, "LDA": 45.9, "HSE06": 50.1}, {"member": "Al0.67Sc0.33N", "note": "Its own record lists a doubt. In LDA no saddle was found near the free path's top, so it has no value there.", "r²SCAN+rVV10": 39.6, "r²SCAN": 41.1, "PBEsol": 29.7, "HSE06": 37.6}], "agreement": {"margin": 2.0, "all methods": {"on_each_member's_sign": {"agree": 4, "disagree": 0}, "on_each_pair's_order": {"agree": 6, "disagree": 0}}, "r²SCAN against r²SCAN+rVV10": {"on_each_member's_sign": {"agree": 4, "disagree": 0}, "on_each_pair's_order": {"agree": 6, "disagree": 0}, "mean_difference": -1.8, "mean_absolute_difference_as_percent_of_the_mean_size": 3.7, "mean_absolute_difference_in_changes_between_members_as_percent_of_their_mean_size": 10.7}, "PBEsol against r²SCAN+rVV10": {"on_each_member's_sign": {"agree": 4, "disagree": 0}, "on_each_pair's_order": {"agree": 6, "disagree": 0}, "mean_difference": -6.42, "mean_absolute_difference_as_percent_of_the_mean_size": 9.2, "mean_absolute_difference_in_changes_between_members_as_percent_of_their_mean_size": 10.4}, "HSE06 against r²SCAN+rVV10": {"on_each_member's_sign": {"agree": 4, "disagree": 0}, "on_each_pair's_order": {"agree": 6, "disagree": 0}, "mean_difference": -4.1, "mean_absolute_difference_as_percent_of_the_mean_size": 5.9, "mean_absolute_difference_in_changes_between_members_as_percent_of_their_mean_size": 8.8}, "LDA against r²SCAN+rVV10": {"on_each_member's_sign": {"agree": 3, "disagree": 0}, "on_each_pair's_order": {"agree": 3, "disagree": 0}, "mean_difference": -2.13, "mean_absolute_difference_as_percent_of_the_mean_size": 3.4, "mean_absolute_difference_in_changes_between_members_as_percent_of_their_mean_size": 15.0}}}, {"quantity": "the polarisation that reverses by the layered hexagonal structure, in μC/cm²", "methods_and_checks": ["DFT, from structures that the learned potential PET-MAD proposed. Each semilocal functional has its own relaxations, and any other method is a single point on those of r²SCAN+rVV10. The nearest checks against measurements follow, for r²SCAN+rVV10. The polarisation, against the remanent one of AlScN, AlBN, AlYN, AlGdN, GaScN and ZnMgO films: 7% off on 15 values (mark 10%); the changes are 37% off; 6 of 6 go the right way. This met our marks."], "members": [{"member": "AlN", "r²SCAN+rVV10": 128.2, "r²SCAN": 128.1, "PBEsol": 127.1, "LDA": 129.0}, {"member": "GaN", "r²SCAN+rVV10": 128.2, "r²SCAN": 127.6, "PBEsol": 127.8, "LDA": 130.5}, {"member": "Al0.75Sc0.25N", "r²SCAN+rVV10": 101.7, "r²SCAN": 102.7, "PBEsol": 99.2, "LDA": 99.4}, {"member": "Al0.67Sc0.33N", "r²SCAN+rVV10": 93.2, "r²SCAN": 94.9, "PBEsol": 88.5, "LDA": 86.8}], "agreement": {"margin": 0.3, "all methods": {"on_each_member's_sign": {"agree": 4, "disagree": 0}, "on_each_pair's_order": {"agree": 5, "disagree": 1}}, "r²SCAN against r²SCAN+rVV10": {"on_each_member's_sign": {"agree": 4, "disagree": 0}, "on_each_pair's_order": {"agree": 5, "disagree": 0, "too_close_to_tell": 1}, "mean_difference": 0.5, "mean_absolute_difference_as_percent_of_the_mean_size": 0.8, "mean_absolute_difference_in_changes_between_members_as_percent_of_their_mean_size": 6.1}, "PBEsol against r²SCAN+rVV10": {"on_each_member's_sign": {"agree": 4, "disagree": 0}, "on_each_pair's_order": {"agree": 5, "disagree": 0, "too_close_to_tell": 1}, "mean_difference": -2.17, "mean_absolute_difference_as_percent_of_the_mean_size": 1.9, "mean_absolute_difference_in_changes_between_members_as_percent_of_their_mean_size": 10.9}, "LDA against r²SCAN+rVV10": {"on_each_member's_sign": {"agree": 4, "disagree": 0}, "on_each_pair's_order": {"agree": 5, "disagree": 0, "too_close_to_tell": 1}, "mean_difference": -1.4, "mean_absolute_difference_as_percent_of_the_mean_size": 2.6, "mean_absolute_difference_in_changes_between_members_as_percent_of_their_mean_size": 22.2}}}]}